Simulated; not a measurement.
{"formula": "FeCuSn4", "space_group": "I4/mcm", "property": "magnetic ground state among collinear orders", "method": {"name": "r²SCAN", "program": "dft", "known_error": "On metals of V to Ni other than oxides and halides in our tests, it told rightly whether a magnet has a net moment or is an antiferromagnet in 82 of 96, made strong magnets' net moments 14% too large on average, and gave moments to 13 of 22 that have no magnetic order. Its competing phases and elements may have used any of our builds. Put on one zero, their energies agreed within 0.13 meV per atom in nine of ten, but about one magnetic run in fifty ended in another state."}, "notes": ["The moments are spins alone, and a site's is that within a sphere whose radius is about 0.4 of its atom's shortest bond.", "The values with spin–orbit coupling rest on a further run, with no atom moved and the spins started along c. All the others leave it out.", "r²SCAN puts the magnetic metals Cr, Fe and Co too low in energy beside many of their compounds, so one that has been made can seem unstable, most of all where that element is among its competing phases. r²SCAN puts grey tin, the reference for Sn, about 0.1 eV per atom too far below white tin, the metal (against the real difference in Mehl et al., arXiv:2010.07168). So a metal's formation energy can be about 0.1 eV too high for each Sn atom, as our fit to measured intermetallics also finds, with a wide scatter. That changes its energy above the hull only where elemental Sn is a competing phase.", "Plain r²SCAN's moments in the antiferromagnetic metals that we tested were about right where the measured ones are large, but 1 to 2 μB too high where those are about 2 μB or less. Plain r²SCAN also gives moments, small or large, to many metals that have no magnetic order."], "caution": "Some of these results are doubtful; see the notes after them.", "structure": {"cell": {"a": 6.546, "c": 11.291}, "sites": [["Fe", "4a", 0, 0, 0.25], ["Cu", "4c", 0, 0, 0], ["Sn", "16l", 0.162, 0.662, 0.1339]], "relaxed_in": "r²SCAN", "starting_structure": "a calculated one from the Alexandria database"}, "values": {"magnetic_order": "antiferromagnetic", "kind_of_order_is_decided_in_this_method": true, "net_moment_μB_per_formula_unit": 0.0, "site_moments_μB": {"Fe": [2.37, -2.37], "Cu": [0.04, -0.04]}, "with_spin_orbit": {"sizes_of_spin_moments_μB": {"Fe": 2.37}}, "without_it_on_the_same_k_points": {"sizes_of_spin_moments_μB": {"Fe": 2.37}}, "list_of_orders": [{"order": "the ground state's order (spins opposed in all of the Fe–Fe pairs at 4.61 Å and none at 5.71 Å)", "energy_meV_per_magnetic_atom": -132}, {"order": "spins opposed in all of the Fe–Fe pairs at 4.61 Å and all at 5.71 Å", "energy_meV_per_magnetic_atom": -124}, {"order": "spins opposed in half of the Fe–Fe pairs at 4.61 Å and none at 5.71 Å", "energy_meV_per_magnetic_atom": -82}, {"order": "spins opposed in half of the Fe–Fe pairs at 4.61 Å and half at 5.71 Å", "energy_meV_per_magnetic_atom": -72}, {"order": "parallel spins", "energy_meV_per_magnetic_atom": 0}]}, "ground_state": {"method": "r²SCAN", "program": "dft", "energy_above_hull_meV_per_atom": 185}, "notes_on_the_results": {"notes": ["By their coarse meshes of k-points, the list's energies can be several meV off.", "Spins are opposed in all of the Fe–Fe pairs at 4.63 Å and in none at 5.65 Å. The spins form alternating (100) layers, 3.3 Å apart.", "This is the lowest state found from 13 collinear starts. The list's distances and energies, per Fe, are from rougher runs with fewer k-points, on the structure relaxed from parallel spins. With the two compared states relaxed and with the full k-points, this state lies 149 meV per Fe below parallel spins. The list leaves out further states, from −70 up."]}}